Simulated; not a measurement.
{"material": "amorphous Sb₅₃Ge₉Te₃₈", "family": "selector and phase-change alloys", "design": {"base": "Sb", "second": "Ge", "second_percent": 9, "third": "Te", "third_percent": 38, "fourth": null, "fourth_percent": 0}, "nominal_atomic_percent": {"Ge": 9.0, "Sb": 53.0, "Te": 38.0}, "method": "One cell of this glass, which learned potentials quenched from the melt and DFT then relaxed. One cell's values scatter about the glass's. The melts were cooled under a load, which was chosen to bring six trial glasses near their measured densities. So fast a quench leaves more disorder than a real glass has, and the composition may really crystallise or unmix. The cells were relaxed in r²SCAN+rVV10 at one k-point, without spin, first by VASP and then more tightly by our DFT code, which moved this cell's atoms by up to 0.79 Å. The density, the neighbours, the spectrum and HSE06's levels are our DFT code's, of the cells as it left them. The moduli, the formation energy and any dielectric constant are VASP's, of the cells as VASP had left them. A cell counts as relaxed if no force is over 0.15 eV/Å. A learned potential proposes how the ions follow a strain or a field, and directions in which it slides are pinned. That can leave one cell's modulus a fifth too high. The moduli are Voigt's averages, an upper bound. Neighbours are counted within 0.4 Å of the sum of their covalent radii but not across four-membered rings, and their means are over the atoms. The mean bond length averages each kind of bond's median. The formation energy is from the elements' crystals and molecules, whose runs had their own cutoff and k-meshes, with no correction. The electrons' responses are plain r²SCAN's. The spectrum is our DFT code's, of independent electrons on a 2×2×2 mesh, with the empty bands raised by HSE06's shift. Tauc's line is fitted where α is 100,000 to 400,000 per cm. The index is at 1550 nm, from that spectrum alone. The index leaves out the defects' absorption, below the Tauc gap or under 0.25 eV in r²SCAN. A nearly gapless cell's index can be a fifth from the others'. In plain r²SCAN this cell's gap is 0.32 eV at Γ, but 0.04 eV on the spectrum's mesh, so a gap at Γ overstates its band gap.", "check_against_measurements": {"summary": "Against measurements on chalcogenide films and glasses, this method's mean error, and its root-mean-square error in a change, were: density 3% low and 4% (32 cases, and 1 with no value); Young's modulus 14% low and 20% (32 cases); index 7% high and 11% (18 cases); dielectric constant κ 4% high and 24% (8 cases, and 2 with no value); Tauc gap 22% low and 29% (27 cases). Over amorphous materials of all sorts, they were 1% high and 2% for 50 bond lengths, and 1% high and 13% for 53 coordination numbers. Between like materials the Tauc gap did no better than predicting no change. There were too few cases to judge dielectric constant κ. No formation energy or thermal conductivity was compared. The check didn't have our DFT code's relaxation, spectra and levels, so the errors with those are untested.", "properties": {"density": {"bar": "met", "least_change_taken_as_resolved": "10%"}, "Young's modulus": {"bar": "missed, with an error in a change of 20%, against a bar of 13% and 44% for predicting no change", "least_change_taken_as_resolved": "22%"}, "refractive index": {"bar": "missed, with an error in a change of 11%, against a bar of 3.5% and 22% for predicting no change", "least_change_taken_as_resolved": "13%"}, "mean bond length": {"bar": "missed, with an error in a change of 2.7% among films, against a bar of 2% and 22% for predicting no change", "least_change_taken_as_resolved": "4%"}, "mean coordination number": {"bar": "missed, with an error in a change of 13% (15% among films), against a bar of 10% and 69% for predicting no change", "least_change_taken_as_resolved": "17%"}}, "failed": {"Tauc gap, between like materials": "an error in a change of 29%, against a bar of 9% and 24% for predicting no change"}}, "atoms_in_the_cell": {"Ge": 9, "Sb": 54, "Te": 39}, "density_g_per_cm3": 5.898, "youngs_modulus_gpa": null, "mean_coordination": 2.863, "mean_bond_length_angstrom": 2.851, "formation_energy_ev_per_atom": 0.062, "refractive_index": 5.365, "tauc_gap_ev": 0.508, "bulk_modulus_gpa": null, "shear_modulus_gpa": null, "hse06_gap_between_levels_at_gamma_ev": 0.461, "failures": ["It gave no response to a field. The electrons didn't reach self-consistency."], "structure_from_the_learned_potential": {"cubic_cell_side_angstrom": 14.862, "positions_angstrom": {"Ge": [[9.122, 2.983, 8.157], [9.987, 3.181, 5.814], [4.445, 7.704, 2.829], [13.185, 1.72, 7.221], [14.055, 14.138, 7.14], [5.029, 13.938, 8.605], [6.443, 11.114, 2.766], [7.174, 0.469, 5.86], [10.505, 12.747, 11.661]], "Sb": [[6.21, 5.248, 5.646], [5.435, 11.332, 8.089], [0.703, 1.743, 0.273], [9.765, 6.163, 14.572], [11.172, 5.302, 4.676], [14.002, 2.314, 12.592], [13.152, 3.186, 9.611], [5.756, 4.069, 9.496], [5.241, 14.037, 0.678], [0.483, 5.505, 2.452], [11.068, 11.996, 9.148], [1.848, 8.078, 2.215], [13.138, 14.547, 2.754], [5.889, 7.989, 0.556], [1.045, 8.099, 10.454], [13.681, 5.695, 8.239], [1.164, 1.071, 10.891], [3.327, 0.382, 6.985], [2.415, 4.025, 0.416], [10.067, 9.439, 4.234], [5.025, 14.135, 4.854], [0.907, 4.766, 12.918], [0.313, 10.188, 3.775], [9.539, 12.466, 0.756], [4.695, 6.685, 10.053], [11.998, 9.366, 6.465], [0.706, 8.541, 14.429], [14.133, 2.446, 2.776], [2.766, 7.1, 6.376], [13.662, 10.329, 12.339], [4.657, 9.891, 12.376], [6.951, 0.963, 8.483], [13.299, 10.504, 1.528], [9.674, 1.893, 2.001], [1.811, 12.323, 10.666], [7.319, 5.553, 1.192], [5.79, 9.366, 4.664], [11.259, 11.911, 3.092], [10.073, 0.527, 11.378], [7.858, 3.751, 11.957], [3.382, 10.097, 9.775], [3.748, 11.213, 5.712], [10.795, 7.976, 10.573], [8.869, 10.823, 12.557], [9.146, 13.462, 5.292], [2.006, 12.982, 3.142], [2.616, 7.24, 12.692], [13.814, 7.837, 4.756], [2.135, 5.873, 8.952], [4.426, 2.415, 13.728], [4.636, 5.036, 3.049], [7.612, 13.543, 2.667], [4.104, 14.093, 11.093], [3.772, 0.675, 2.656]], "Te": [[1.603, 9.607, 6.855], [11.596, 4.009, 2.001], [9.866, 3.404, 13.959], [13.515, 6.428, 11.11], [7.633, 2.818, 4.626], [10.478, 3.927, 10.193], [11.175, 0.078, 0.382], [10.969, 0.999, 4.647], [8.727, 9.963, 9.814], [0.103, 13.065, 0.994], [6.06, 1.987, 1.316], [3.046, 3.187, 11.168], [12.138, 7.867, 2.458], [2.356, 11.167, 13.397], [1.638, 13.043, 7.609], [4.223, 11.251, 1.383], [11.076, 6.687, 7.555], [5.362, 7.758, 7.429], [8.17, 10.769, 6.101], [2.707, 14.801, 13.99], [12.727, 12.899, 13.035], [13.177, 12.072, 5.622], [6.09, 12.396, 12.247], [13.142, 14.105, 9.646], [4.238, 3.608, 7.145], [0.841, 2.236, 8.237], [7.38, 0.866, 12.226], [13.867, 6.145, 14.671], [8.128, 9.597, 1.409], [7.938, 5.403, 8.175], [13.081, 10.009, 9.552], [8.435, 6.538, 3.96], [0.697, 0.373, 4.469], [11.235, 9.139, 13.255], [5.739, 5.041, 13.454], [2.319, 4.232, 4.375], [8.45, 6.931, 12.172], [13.753, 3.898, 5.602], [9.577, 14.755, 8.613]]}}, "structure_relaxed_by_dft": {"cubic_cell_side_angstrom": 15.09, "positions_angstrom": {"Ge": [[9.506, 2.924, 8.417], [10.03, 3.25, 5.972], [4.712, 7.78, 2.776], [13.034, 2.239, 7.833], [14.433, 14.982, 7.545], [5.077, 14.165, 8.5], [6.465, 10.995, 2.606], [7.184, 0.443, 5.833], [10.76, 12.88, 11.727]], "Sb": [[6.297, 5.26, 5.728], [5.574, 11.576, 7.908], [0.829, 1.534, 0.384], [9.912, 5.998, 14.641], [10.906, 5.385, 4.568], [14.364, 2.528, 13.254], [14.053, 5.076, 10.294], [5.886, 3.858, 9.492], [5.715, 14.299, 0.716], [0.574, 6.566, 2.96], [11.769, 12.175, 9.338], [2.296, 8.804, 2.276], [13.159, 14.998, 2.849], [6.026, 7.776, 0.413], [1.327, 8.126, 10.682], [13.713, 6.641, 7.843], [1.094, 1.027, 11.51], [3.284, 0.259, 6.917], [2.908, 3.546, 0.537], [10.118, 9.764, 4.082], [5.021, 14.27, 4.824], [1.213, 4.747, 13.611], [0.003, 10.756, 4.043], [9.725, 12.716, 0.662], [4.877, 6.498, 10.167], [11.839, 10.01, 6.435], [1.121, 8.678, 14.705], [14.257, 2.533, 2.606], [3.058, 7.147, 6.518], [13.666, 10.4, 12.915], [4.429, 10.17, 12.694], [7.102, 0.825, 8.51], [13.483, 10.779, 1.622], [9.435, 1.47, 2.407], [1.797, 12.399, 10.383], [7.48, 5.349, 1.048], [5.954, 9.332, 4.655], [11.356, 12.176, 3.018], [10.199, 0.325, 11.03], [8.163, 3.53, 11.925], [3.417, 10.056, 9.961], [3.849, 11.188, 5.552], [10.852, 8.015, 10.889], [8.857, 11.1, 12.432], [9.295, 13.884, 5.302], [1.993, 13.728, 3.138], [2.826, 7.18, 12.945], [13.716, 8.338, 4.92], [2.291, 5.893, 9.05], [4.455, 2.038, 13.69], [4.69, 5.138, 3.22], [7.731, 13.378, 2.652], [3.977, 14.21, 10.913], [4.031, 0.657, 2.544]], "Te": [[1.794, 9.598, 6.913], [11.049, 3.846, 2.076], [10.207, 3.345, 13.838], [13.095, 6.512, 12.47], [7.707, 2.787, 4.676], [11.779, 3.417, 9.958], [11.181, 0.114, 0.498], [11.346, 1.096, 5.195], [8.957, 10.041, 9.854], [15.035, 13.431, 1.146], [7.149, 1.743, 0.662], [3.007, 3.123, 11.407], [12.04, 8.19, 2.571], [2.014, 11.263, 13.7], [1.538, 13.147, 7.573], [4.217, 11.481, 1.4], [10.949, 7.133, 7.596], [5.64, 7.738, 7.68], [7.98, 11.502, 6.362], [2.738, 14.686, 14.004], [12.854, 13.06, 13.316], [13.383, 12.425, 5.605], [5.885, 12.564, 12.211], [13.407, 14.451, 9.952], [4.354, 3.552, 7.139], [0.559, 2.086, 8.813], [7.579, 0.687, 12.083], [14.463, 5.777, 0.538], [8.066, 9.608, 1.032], [8.186, 5.196, 8.47], [13.641, 10.155, 10.078], [8.429, 6.601, 3.742], [0.617, 0.843, 4.461], [11.026, 9.403, 13.446], [6.027, 4.691, 13.396], [2.122, 4.594, 4.227], [8.581, 6.831, 12.252], [13.773, 4.335, 6.221], [9.216, 14.046, 8.711]]}}, "structure_as_vasp_had_left_it": {"cubic_cell_side_angstrom": 15.076, "positions_angstrom": {"Ge": [[9.391, 3.094, 8.329], [9.967, 3.222, 5.881], [4.541, 7.81, 2.87], [12.89, 1.906, 7.827], [14.334, 14.648, 7.259], [5.042, 14.133, 8.73], [6.32, 11.12, 2.689], [7.2, 0.334, 5.996], [10.709, 12.885, 11.75]], "Sb": [[6.157, 5.193, 5.665], [5.455, 11.483, 8.196], [0.828, 1.706, 0.178], [9.906, 6.112, 14.728], [10.833, 5.365, 4.486], [14.241, 2.429, 13.035], [14.283, 4.631, 10.045], [5.922, 4.038, 9.446], [5.715, 14.461, 0.802], [0.356, 6.164, 3.031], [11.522, 12.128, 9.301], [1.975, 8.511, 2.462], [13.216, 14.808, 2.771], [5.893, 7.831, 0.493], [1.203, 8.179, 10.918], [13.969, 6.236, 7.613], [1.005, 0.999, 11.274], [3.285, 0.261, 7.072], [2.909, 3.707, 0.34], [10.044, 9.725, 4.304], [4.988, 14.213, 4.973], [1.267, 4.741, 13.259], [0.05, 10.836, 4.005], [9.662, 12.66, 0.685], [4.911, 6.641, 10.226], [11.938, 9.898, 6.536], [0.971, 8.527, 14.797], [14.323, 2.375, 2.565], [2.491, 7.075, 6.699], [13.752, 10.524, 12.893], [4.685, 10.086, 12.667], [7.079, 0.873, 8.711], [13.375, 10.647, 1.668], [9.431, 1.466, 2.376], [1.805, 12.373, 10.777], [7.433, 5.422, 1.084], [5.829, 9.441, 4.736], [11.257, 12.103, 3.064], [10.33, 0.412, 11.2], [8.281, 3.816, 11.818], [3.448, 10.154, 9.999], [3.733, 11.246, 5.805], [11.127, 8.141, 10.782], [8.94, 10.976, 12.492], [9.321, 13.777, 5.355], [2.134, 13.614, 3.062], [2.894, 7.278, 13.08], [13.885, 8.41, 4.953], [2.216, 5.939, 9.414], [4.54, 2.166, 13.59], [4.654, 5.13, 3.114], [7.713, 13.45, 2.665], [4.039, 14.132, 11.234], [4.046, 0.736, 2.718]], "Te": [[1.541, 9.671, 7.07], [11.048, 3.868, 2.053], [10.249, 3.493, 13.82], [13.672, 6.695, 11.972], [7.593, 2.672, 4.71], [11.655, 3.441, 9.859], [11.158, 0.071, 0.485], [11.306, 1.09, 5.042], [9.016, 10.067, 9.834], [0.05, 13.361, 1.074], [7.269, 1.789, 0.466], [3.1, 2.966, 11.207], [12.216, 8.105, 2.63], [2.282, 11.253, 13.597], [1.543, 13.177, 7.695], [4.087, 11.57, 1.424], [11.258, 7.063, 7.775], [5.185, 7.654, 7.492], [8.152, 11.246, 6.148], [2.632, 14.907, 13.985], [12.866, 13.157, 13.244], [13.275, 12.449, 5.644], [6.108, 12.57, 12.37], [13.342, 14.364, 9.783], [4.285, 3.573, 7.187], [0.469, 2.141, 8.605], [7.627, 0.883, 11.952], [14.572, 5.859, 0.261], [7.928, 9.681, 1.156], [8.141, 5.443, 8.311], [13.535, 10.23, 10.039], [8.331, 6.607, 3.688], [0.598, 0.701, 4.461], [11.211, 9.388, 13.52], [6.03, 4.807, 13.243], [2.167, 4.3, 4.087], [8.759, 6.92, 12.225], [13.532, 3.998, 5.971], [9.508, 14.516, 8.59]]}}, "notes_on_the_results": {"why_null": "Values of youngs_modulus_gpa, bulk_modulus_gpa and shear_modulus_gpa that aren't known to be sound are left out."}, "run_times": ["melt and quench on a learned NEP in LAMMPS, and an anneal on PET-MAD-S 1.6, 6 runs (98 to 102 atoms): 1,579 to 1,955 s each on 4 vCPUs (AMD EPYC).", "r²SCAN+rVV10 relaxation in our DFT code, 6 runs (98 to 102 atoms): 62 to 139 s each on 8 vCPUs (AMD EPYC).", "r²SCAN optical spectrum and HSE06 levels in our DFT code, 6 runs (98 to 102 atoms): 123 to 230 s each on 16 vCPUs (AMD EPYC, Intel Xeon)."]}